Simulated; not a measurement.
{"formula": "InPO4", "space_group": "Pnma", "property": "large polarons", "method": {"name": "r²SCAN, by Fröhlich's model and Feynman's solution of it, from the band masses, the Born charges and the vibrations at Γ", "program": "dft", "known_error": "In our tests on six simple semiconductors and halides, the electrons' coupling lay within 20% of the value that follows from measurements in five (listed by Devreese, arXiv:cond-mat/0004497) and was half of it in CuCl (whose measured phonon we took from memory), and holes, edges of d or f bands and compounds of Pb, Bi or Po weren't tested."}, "notes": ["Spin–orbit coupling is left out. Where an edge is made of the levels of In, other than s levels, it can change that carrier's mass severalfold, and the other values change with the mass.", "Masses are in electron masses, at the polar phonons' energy from each band edge, and α is the Fröhlich coupling. The model leaves out short-range forces, which can trap a carrier whatever its α.", "Here k is in the reciprocal vectors of the cell that is given.", "The remaining notes are on the crystal's structure and ground state.", "A real form can lie above another if it is made at high pressure or temperature. DFT can also misrank two forms, as r²SCAN puts rutile above anatase, and hcp Co above bcc.", "The gap in r²SCAN is typically 20 to 30% too narrow, by our tests."], "values": {"electron_frohlich_coupling": 2.35, "electron_polaron_binding_meV": 136, "electron_polaron_mass_m_e": 0.66, "hole_frohlich_coupling": null, "hole_polaron_binding_meV": null, "hole_polaron_mass_m_e": null, "mean_longitudinal_polar_phonon_meV": 56}, "structure": {"cell": {"a": 8.926, "b": 6.923, "c": 4.829}, "sites": [["In", "4a", 0, 0, 0], ["P", "4c", 0.1774, 0.25, 0.4822], ["O", "4c", 0.1219, 0.25, 0.7877], ["O", "4c", 0.3527, 0.25, 0.4611], ["O", "8d", 0.1256, 0.0639, 0.3459]], "relaxed_in": "r²SCAN", "starting_structure": "a calculated one from the Materials Project"}, "ground_state": {"method": "r²SCAN", "program": "dft", "energy_above_hull_meV_per_atom": 6, "magnetic_order": "none"}, "notes_on_the_results": {"notes": ["ε∞ is 3.02 and ε₀ is 8.87, and 1/ε∞ − 1/ε₀, as a mean over directions, is 0.218. The longitudinal polar modes that screen most lie between 22 and 145 meV. One mean stands for them only roughly.", "Electrons, at Γ: the conductivity mass is 0.41, and α uses ⟨√m⟩² = 0.41. Summed over the polar modes, α is 2.35, and with a mean phonon of 56 meV the length √(ħ/2mω) is 12.9 Å. The polaron is bound by 136 meV, and its mass is 0.66.", "Holes, at the zone-boundary point k = (0.5, 0, 0.5): the conductivity mass is 2.3, and α uses ⟨√m⟩² = 3.3, over 2 bands. Summed over the polar modes, α is 6.73, and with a mean phonon of 56 meV the length √(ħ/2mω) is 4.5 Å. The polaron is bound by 433 meV, and its mass is 190. With the band's anisotropy, the coupling is taken to add to the polaron's mass as α = 9.45 would in a round band. The bands' mixing, which is left out, would make the polaron heavier. By direction and band, the masses run from about 0.95 to 240 or more, so one mass stands for them only roughly. The polaron's binding and mass are unsure, since so strongly coupled a carrier may well trap itself and hop, which a large polaron's model doesn't describe. None of these numbers for the holes counts as a value, since in some directions their band turns back short of the energy at which its mass is fitted, which can make the conductivity mass several times too light, and since in r²SCAN another valley at a point near k = (0, 0.43, 0), or a flat stretch of the band, lies within 0.05 eV of their edge, and the model leaves that out.", "The remaining notes are on the crystal's structure and ground state.", "The crystal lies 6 meV per atom above another structure of this formula, a measured one (COD 2310636) in space group Cmcm."]}, "run_times": {"this_property": ["r²SCAN DFPT Γ-point phonons, permittivity and Born charges with their ground state (24 atoms, 36 k-points, further k-points of its own for the field's response): 60 s on 16 vCPUs (AMD EPYC).", "r²SCAN single point with band energies, 2 runs (24 atoms, 36 k-points, bands at 56 k-points): 11 to 15 s each on 16 vCPUs (AMD EPYC).", "r²SCAN single point with band energies, 3 runs (24 atoms, 36 k-points): from 12 s (bands at 4 k-points) to 15 s (bands at 16 k-points) on 4 vCPUs (AMD EPYC), summing to 41 s.", "Together these used 26 vCPU-minutes."]}}